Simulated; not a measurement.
{"fragment": "H", "formula": "H", "covered_by": "Cl*, 7 in the cell, or 7.2 a nm²", "face": "CsCl-type RuSi(110)", "about": "Part of a network of reactions for the thermal atomic layer deposition of RuSi on itself. The slab was cut from the crystal at rev-vdW-DF2's lattice (a = 2.931 Å), and is 6.3 Å thick, with its lowest 50% of atoms held and Ru and Si outermost. In rev-vdW-DF2 it had the lowest surface energy of 8 endings of 5 low-index faces that aren't polar, each in its smallest cell, at chemical potentials midway between those of the film's equilibria with its two neighbouring solids. In rev-vdW-DF2's tests of this slab with Cl, CO and an adatom, a finer k-mesh than the energies' moved an energy of adsorption by up to 0.03 eV (1.5%), a wider cell (where the site was the same) by 0.02 eV (1.1%), and more held layers by 0.04 eV (2.2%), where the percentages are of those energies' mean size. The film is taken to be this form of the crystal, though it may grow in another, or be amorphous.", "method": "Plane-wave PAW DFT in our DFT code. rev-vdW-DF2 made the structures and vibrations, from starts that learned potentials proposed, and r²SCAN+rVV10, optB88-vdW and RPBE are single points on those structures. optB88-vdW is close kin to rev-vdW-DF2, so their agreement shows little. RPBE has no dispersion, so it binds large fragments too weakly, to the slab and to each other. A star marks what is adsorbed. Energies are electronic, with no zero-point energy unless they say so. PET-MAD ran with D3 dispersion. The slab is Ru32Si32, with its lowest 32 atoms held, in a cell of 0.97 nm² by 22.5 Å, with a dipole correction. Its k-mesh is 2×2 shifted for structures and 3×3 for energies, which are extrapolated from a Gaussian smearing of 0.2 eV. Each energy had a search for lower electronic states. rev-vdW-DF2's also tested for a magnet, and the other methods have spin only where it found one. In a bond or a structure the slab's atoms are marked (s) and the layer's (l), and z is from the slab's highest atom under the layer alone. Atoms count as bonded within 1.22 times the sum of their covalent radii plus 0.1 Å, and hollows of different stacking aren't told apart. Wavenumbers are with the slab held still, so by the reduced mass the stretch of a bond to one of its atoms is too low, by up to about half where that atom is much the lighter. The layer is held still too, so the stretch of a heavy atom's bond to one of its light atoms can be several times too low. The layer's copies are spectators, and whatever the equation names is added to them. Every structure has that same count, which stay whole on the slab but are arranged anew, and its energy is taken against the layer alone, as its own search arranged it, which needn't be the lowest way. What is added can squeeze the spectators into the rest of a small cell, which can cost more than on a wide face at this coverage. Only a metal atom that is added, bare or in a complex, may bond to spectators, and not if one of its ligands is their like. Any other bond to one counts as another species, and so as another step. Whether such a layer would form, or last at a process's temperature, isn't tested here.", "the_layer_alone_in_rev-vdW-DF2": {"copies_by_their_bonds": {"Cl to 1 Ru and 1 Si": 4, "Cl to 1 Ru": 1, "Cl to 2 Ru and 1 Si": 1, "Cl to 1 Si": 1}}, "known_errors": ["Against 9 binding energies of H, O and small molecules on Ru, Rh and Ir, derived from measurements, the mean absolute error was 0.33 eV (29% of the mean size) in rev-vdW-DF2, 0.49 (43%) in r²SCAN+rVV10, 0.33 (29%) in optB88-vdW and 0.29 (25%) in RPBE. In rev-vdW-DF2, all of them were too strong. RPBE's error is mostly that of NH₃ and two alkanes, which it binds too weakly or not at all. In rev-vdW-DF2, 7 differences between them of over 0.2 eV (0.61 on average) were 25% off, and 100% had the right sign. So rev-vdW-DF2 missed our pass mark (0.2 eV and 25%, with differences under 50% off and 85% right in sign). Trends between faces are barely tested. No measured case had a halogen, a precursor or a large ligand, or was on Mo or a compound.", "That check is of clean faces. Among spectators only two values were checked, water's binding among O on Ru and CO's barrier to burning among O on Rh (with 0.44 of a layer, against the measured 0.5), and the mean absolute error was 0.18 eV (20% of the mean size) in rev-vdW-DF2, 0.33 (37%) in r²SCAN+rVV10, 0.18 (21%) in optB88-vdW and 0.27 (30%) in RPBE. These are too few for a pass.", "A lower arrangement may exist. A fragment that is no step's reactant has seldom had such a start.", "Of 161 random states and tops on covered faces, a search twice as long from another seed found one lower by over 0.1 eV for 29 (18%), by 1.12 eV at most, and only a higher one for 25. It found one for 1 of the 2 that had none.", "In 14 random cases with no spin in the narrower cells, VASP's r²SCAN+rVV10 gave the saddles' heights over their two ends within 0.008 eV of this program's on average (1.0% of their mean size), and 0.04 eV at worst."], "search": "The learned potential PET-MAD relaxed 128 starts, and then 64 changes to the lowest. Some were set aside, as it bonded to a spectator (9 starts); a spectator rose out of contact with the slab (1 start). Another learned potential relaxed the lowest again. DFT relaxed 5 of the proposed structures.", "reaction": "0.5 H2(g) → H*", "its_energy_eV": {"covered": {"rev-vdW-DF2": -0.05, "r²SCAN+rVV10": -0.15, "optB88-vdW": 0.01, "RPBE": 0.14, "range": "0.29 eV, of values near zero (0.16 eV without RPBE)", "signs": "differ, but only by RPBE's"}, "clean": {"rev-vdW-DF2": -0.22, "r²SCAN+rVV10": -0.28, "optB88-vdW": -0.19, "RPBE": -0.09}}, "rise_from_the_clean_face_eV": {"rev-vdW-DF2": 0.18, "r²SCAN+rVV10": 0.13, "optB88-vdW": 0.2, "RPBE": 0.24, "range": "0.11 eV, 59% of their mean size (0.07 eV without RPBE)", "signs": "agree"}, "in_rev-vdW-DF2": {"bonded": "H to 1 Ru and 1 Si", "bonded_on_the_clean_face": "H to 1 Ru", "bonds_to_the_slab_Å": {"H1–Ru(s)": [1.67], "H1–Si(s)": [1.87]}, "bader_charge_e": -0.21, "work_function_eV": {"the_layer_alone": 5.92, "with_it": 5.86}, "wavenumbers_cm-1": "494 688 1719", "to_the_nearest_spectators_Å": ["H1–Cl(l) 2.70", "H1–Cl(l) 2.96", "H1–Cl(l) 3.14"], "structure_Å": "H1 0.00 0.00 0.66; Si(s) -0.37 1.23 -0.70; Ru(s) 0.43 -1.05 -0.56; Cl(l) -2.55 -0.01 1.54; Cl(l) 0.55 -2.84 1.29; Cl(l) 1.82 2.38 1.58"}, "run_times": ["a search for a fragment's layers with the learned potential PET-MAD (80 atoms): 1,948 s on 16 vCPUs (AMD EPYC).", "anneals by molecular dynamics, and relaxations with a learned potential, and not DFT (71 atoms): 162 s on one shared H100.", "relaxations with a learned potential, and not DFT, 2 runs (71 to 72 atoms): 2 to 3 s each on one shared H100.", "rev-vdW-DF2 relaxation of a slab in our DFT code, 9 runs (71 to 72 atoms): 46 to 118 s each on 16 vCPUs (AMD EPYC, Intel Xeon).", "rev-vdW-DF2 single point on a slab in our DFT code, with a search for lower electronic states, 3 runs (71 to 72 atoms): 15 to 210 s each on 16 vCPUs (AMD EPYC).", "a search for a fragment's poses with the learned potential PET-MAD (65 atoms): 61 s on 16 vCPUs (AMD EPYC).", "a search for a fragment's poses among spectators with the learned potential PET-MAD (72 atoms): 250 s on 16 vCPUs (Intel Xeon).", "r²SCAN+rVV10 single point on a slab in our DFT code, with a search for lower electronic states, 2 runs (71 to 72 atoms): 106 to 189 s each on 16 vCPUs (AMD EPYC, Intel Xeon).", "optB88-vdW single point on a slab in our DFT code, with a search for lower electronic states, 2 runs (71 to 72 atoms): 41 to 42 s each on 16 vCPUs (AMD EPYC).", "RPBE single point on a slab in our DFT code, with a search for lower electronic states, 2 runs (71 to 72 atoms): 32 to 50 s each on 16 vCPUs (AMD EPYC, Intel Xeon).", "rev-vdW-DF2 force constants of an adsorbate by finite differences in our DFT code (72 atoms): 110 s on 16 vCPUs (Intel Xeon)."]}